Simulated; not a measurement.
{"formula": "Ni2ZrSn", "space_group": "Fm-3m", "property": "relaxed structure and formation energy", "method": {"name": "r²SCAN", "program": "dft", "known_error": "On alloys and other crystals with few anions or none in our tests, it missed measured formation enthalpies by 0.05 eV per atom and volumes by 1.5% on average."}, "notes": ["A learned potential took the relaxation's first steps, and DFT finished it. No distortion of lower symmetry was looked for, except any that an order of spins or orbitals brings, so the crystal may be unstable against one.", "The values with spin–orbit coupling rest on a further run, with no atom moved. All the others leave it out.", "The hull is built from a list of measured and predicted phases of these elements, in the same method. Most of those were relaxed by a learned potential and then loosely by DFT, which in a few left the potential's cell as it was.", "In our tests the cohesive energies of 22 transition metals missed by 0.4 eV per atom on average, and a compound carries its elements' errors in proportion.", "The states at the Fermi level are averaged over about 0.1 eV.", "A real form can lie above another if it is made at high pressure or temperature. DFT can also misrank two forms, as r²SCAN puts rutile above anatase, and hcp Co above bcc.", "r²SCAN puts grey tin, the reference for Sn, about 0.1 eV per atom too far below white tin, the metal (against the real difference in Mehl et al., arXiv:2010.07168). So a metal's formation energy can be about 0.1 eV too high for each Sn atom, as our fit to measured intermetallics also finds, with a wide scatter. That changes its energy above the hull only where elemental Sn is a competing phase."], "values": {"formation_energy_eV_per_atom": -0.495, "energy_above_hull_meV_per_atom": 76, "cohesive_energy_eV_per_atom": 5.06, "band_gap_eV": 0.0, "states_at_fermi_level_per_eV_per_atom": 0.51, "unenhanced_sommerfeld_coefficient_mJ_per_K2_per_mol_of_atoms": 1.19, "density_g_per_cm3": 8.85, "volume_Å3_per_atom": 15.36, "magnetic_order": "none", "formation_energy_with_spin_orbit_eV_per_atom": -0.494, "band_gap_with_spin_orbit_eV": 0.0, "states_at_fermi_level_with_spin_orbit_per_eV_per_atom": 0.51, "dimensions_of_bonding": 3, "is_polar": false, "nearest_neighbours_Å": {"Ni–Sn": 2.71, "Ni–Zr": 2.71}, "neighbours": {"Ni": "4 Sn at 2.71 Å, 4 Zr at 2.71 Å and 6 Ni at 3.13 Å", "Zr": "8 Ni at 2.71 Å and 6 Sn at 3.13 Å", "Sn": "8 Ni at 2.71 Å and 6 Zr at 3.13 Å"}, "lowest_mixture_of_other_formulas": [{"formula": "ZrNiSn", "space_group": "F-43m", "share_of_atoms": 0.562, "formation_energy_eV_per_atom": -0.754, "structure_is_from": "the Materials Project"}, {"formula": "Zr2Ni7", "space_group": "C2/m", "share_of_atoms": 0.281, "formation_energy_eV_per_atom": -0.402, "structure_is_from": "the Materials Project"}, {"formula": "Ni3Sn2", "space_group": "Pnma", "share_of_atoms": 0.156, "formation_energy_eV_per_atom": -0.215, "structure_is_from": "the Materials Project"}], "energy_above_that_mixture_meV_per_atom": 76}, "measured": ["Measured at an unlisted temperature: a = 6.276 Å (Journal of Magnetism and Magnetic Materials 30, 374, 1983; COD 1539558). The relaxed volume is 0.6% smaller.", "Measured: Sommerfeld coefficient 2.09 mJ/(K²·mol of atoms) (Heusler).", "Measured: band gap 0 eV (Heusler, a metal, no gap).", "Measured: density 8.82 g/cm³ (MnCu2Al type (Heusler), X-ray density, X-ray powder diffraction).", "Measured: volume 15.45 Å³/atom (diffraction)."], "structure": {"cell": {"a": 6.264}, "sites": [["Ni", "8c", 0.25, 0.25, 0.25], ["Zr", "4a", 0, 0, 0], ["Sn", "4b", 0.5, 0.5, 0.5]], "relaxed_in": "r²SCAN", "before_relaxation": {"source": "a measured one from the Crystallography Open Database", "space_group": "Fm-3m", "cell": {"a": 6.276}, "sites": [["Ni", "8c", 0.25, 0.25, 0.25], ["Zr", "4a", 0, 0, 0], ["Sn", "4b", 0.5, 0.5, 0.5]]}}, "notes_on_the_results": {"notes": ["The formation energy is relative to ferromagnetic fcc Ni, ω-Zr (lower in r²SCAN than its usual form) and grey Sn.", "Another structure of this formula, one from Alexandria in space group P6_3/mmc, lies 31 meV per atom below the crystal. That structure has a formation energy of −0.526 eV per atom and 15.8 Å³ per atom, and is listed with 8 atoms in its primitive cell. On its own mesh of k-points, that structure's gap is zero in r²SCAN.", "The relaxed crystal is itself among the listed phases, one from the Materials Project, and the Materials Project or the COD lists a sample in its space group.", "No lower state came from starting with parallel spins."]}, "run_times": {"relaxation_and_ground_state": ["r²SCAN single point, 4 runs (4 atoms): from 3 s (8×8×8 k-mesh, light settings) to 7 s (8×8×8 k-mesh, spin-polarised, light settings) on 4 vCPUs (AMD EPYC), summing to 20 s.", "r²SCAN relaxation, 2 runs (4 atoms, 4 steps): 5 s (9×9×9 k-mesh) and 14 s (15×15×15 k-mesh) on 4 vCPUs (AMD EPYC).", "r²SCAN single point with band energies (4 atoms, 9×9×9 k-mesh, bands at 132 k-points): 6 s on 4 vCPUs (Intel Xeon 6975P-C).", "r²SCAN single point with density of states (4 atoms, 13×13×13 k-mesh): 5 s on 4 vCPUs (AMD EPYC 9R45).", "r²SCAN+SOC single point with density of states (4 atoms, 13×13×13 k-mesh): 37 s on 4 vCPUs (Intel Xeon 6975P-C).", "Together these used 5.8 vCPU-minutes."]}}